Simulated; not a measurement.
{"formula": "CsNa3TiO4", "space_group": "P-1", "property": "spin–orbit splittings at the band edges", "method": {"name": "r²SCAN with spin–orbit coupling", "program": "dft", "known_error": "In our tests on 11 semiconductors with no atom heavier than tellurium, r²SCAN's split-off energies were typically 5% under the measured ones (in Carrier and Wei, arXiv:cond-mat/0403409), while its gaps are usually too narrow, and its spin splittings have had only one test against measurement (Sakano et al., arXiv:1205.3005)."}, "notes": ["The bands, and so the gap, were made self-consistent with spin–orbit coupling, with no atom moved.", "The crystal has an inversion, which with time reversal keeps every level twofold, so no band's spins are split.", "Coordinates of k are in the reciprocal axes of the conventional cell.", "The remaining notes are on the crystal's structure and ground state.", "In a wide-gap oxide of Ti, V, Nb, Ta, Mo or W, the gap in r²SCAN is typically 0 to 15% below the measured edge of absorption, by our tests."], "structure": {"cell": {"a": 6.505, "b": 8.524, "c": 11.312, "alpha": 82.15, "beta": 75.88, "gamma": 79.44}, "sites": [["Cs", "2i", 0.0285, 0.3812, 0.3759], ["Cs", "2i", 0.0475, 0.1384, 0.1261], ["Na", "2i", 0.1845, 0.4441, 0.8971], ["Na", "2i", 0.2044, 0.1664, 0.646], ["Na", "2i", 0.1997, 0.9433, 0.3958], ["Na", "2i", 0.4294, 0.0425, 0.8749], ["Na", "2i", 0.4613, 0.5702, 0.3746], ["Na", "2i", 0.4953, 0.334, 0.1081], ["Ti", "2i", 0.1667, 0.7153, 0.145], ["Ti", "2i", 0.4204, 0.7881, 0.6371], ["O", "2i", 0.1133, 0.2007, 0.8543], ["O", "2i", 0.1816, 0.7145, 0.3045], ["O", "2i", 0.181, 0.9185, 0.6024], ["O", "2i", 0.2012, 0.518, 0.0875], ["O", "2i", 0.3315, 0.6225, 0.7476], ["O", "2i", 0.3516, 0.8377, 0.0404], ["O", "2i", 0.4133, 0.3109, 0.4955], ["O", "2i", 0.4284, 0.1141, 0.2854]], "relaxed_in": "r²SCAN", "starting_structure": "a calculated one from the Materials Project"}, "values": {"r²SCAN_gap_without_the_coupling_eV": 4.22, "r²SCAN_gap_with_the_coupling_eV": 4.22, "valence_top_at": "near k = (0.46, 0.04, 0.54)", "conduction_bottom_at": "Γ", "valence_spin_splitting_meV": 0, "valence_spin_splitting_coefficient_α_eV_Å": 0, "conduction_spin_splitting_meV": 0, "conduction_spin_splitting_coefficient_α_eV_Å": 0}, "ground_state": {"method": "r²SCAN", "program": "dft", "energy_above_hull_meV_per_atom": 0, "magnetic_order": "none"}, "notes_on_the_results": {"notes": ["Without the coupling, neither edge is a threefold level that lies clear of the other bands, so no split-off energy is given."]}, "run_times": {"this_property": ["r²SCAN+SOC single point with band energies (36 atoms, 18 k-points, with a search for the band edges over many further k-points): 44 s on 16 vCPUs (AMD EPYC)."]}}